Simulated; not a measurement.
{"series": "Ions by the loss of X from Al(nBu)X2, in the gas", "what_changes": "the ligand X", "about": "These values are gathered from the members' own records, and the series may have further members that aren't given here. A pair of members is compared in the methods that have both. The methods disagree on it if two put it in opposite orders, each by more than any stated margin, and it's otherwise too close to tell if one is within that margin. Signs are counted likewise. A percentage is null where the mean size is within the margin. Agreement between methods doesn't show that they're right.", "quantities": [{"quantity": "the threshold at 0 K of dissociative attachment, with the electron on what is lost, in eV", "methods_and_checks": ["A threshold is the least energy that an electron has to bring for the parts at rest, with no barrier or resonance calculated, and a negative one means that the step gives out energy. Single points in PySCF, in a triple-zeta basis with diffuse functions (quadruple zeta for CCSD(T)), on ωB97X-D3(BJ) structures, with a shared spin–orbit shift and, unless the value is vertical, zero-point energy. A member may never have been made. Each ion has the lowest form that any start reached. Other isomers weren't searched for, and may lie lower. Thresholds of attachment aren't checked against measurements."], "members": [{"member": "e⁻ + AlH2(nBu) → AlH(nBu) + H⁻ (X = H)", "ωB97M-V": 2.93, "PBE0-D3(BJ)": 2.81, "r²SCAN-D4": 2.76, "B2GP-PLYP-D3(BJ)": 3.02, "CCSD(T)": 2.9}, {"member": "e⁻ + AlMe2(nBu) → AlMe(nBu) + CH3⁻ (X = Me)", "ωB97M-V": 3.62, "PBE0-D3(BJ)": 3.47, "r²SCAN-D4": 3.39, "B2GP-PLYP-D3(BJ)": 3.52, "CCSD(T)": 3.5}, {"member": "e⁻ + Al(nBu)Cl2 → Al(nBu)Cl + Cl⁻ (X = Cl)", "ωB97M-V": 1.64, "PBE0-D3(BJ)": 1.48, "r²SCAN-D4": 1.47, "B2GP-PLYP-D3(BJ)": 1.56, "CCSD(T)": 1.61}], "agreement": {"margin": 0.05, "all methods": {"on_each_member's_sign": {"agree": 3, "disagree": 0}, "on_each_pair's_order": {"agree": 3, "disagree": 0}}, "PBE0-D3(BJ) against ωB97M-V": {"on_each_member's_sign": {"agree": 3, "disagree": 0}, "on_each_pair's_order": {"agree": 3, "disagree": 0}, "mean_difference": -0.143, "mean_absolute_difference_as_percent_of_the_mean_size": 5.3, "mean_absolute_difference_in_changes_between_members_as_percent_of_their_mean_size": 2.0}, "r²SCAN-D4 against ωB97M-V": {"on_each_member's_sign": {"agree": 3, "disagree": 0}, "on_each_pair's_order": {"agree": 3, "disagree": 0}, "mean_difference": -0.19, "mean_absolute_difference_as_percent_of_the_mean_size": 7.0, "mean_absolute_difference_in_changes_between_members_as_percent_of_their_mean_size": 3.0}, "B2GP-PLYP-D3(BJ) against ωB97M-V": {"on_each_member's_sign": {"agree": 3, "disagree": 0}, "on_each_pair's_order": {"agree": 3, "disagree": 0}, "mean_difference": -0.03, "mean_absolute_difference_as_percent_of_the_mean_size": 3.3, "mean_absolute_difference_in_changes_between_members_as_percent_of_their_mean_size": 9.6}, "CCSD(T) against ωB97M-V": {"on_each_member's_sign": {"agree": 3, "disagree": 0}, "on_each_pair's_order": {"agree": 3, "disagree": 0}, "mean_difference": -0.06, "mean_absolute_difference_as_percent_of_the_mean_size": 2.2, "mean_absolute_difference_in_changes_between_members_as_percent_of_their_mean_size": 4.5}}}, {"quantity": "the threshold at 0 K of dissociative ionisation, in eV", "methods_and_checks": ["A threshold is the least energy that an electron has to bring for the parts at rest, with no barrier or resonance calculated, and a negative one means that the step gives out energy. Single points in PySCF, in a triple-zeta basis with diffuse functions (quadruple zeta for CCSD(T)), on ωB97X-D3(BJ) structures, with a shared spin–orbit shift and, unless the value is vertical, zero-point energy. A member may never have been made. Each ion has the lowest form that any start reached. Other isomers weren't searched for, and may lie lower. The check that follows covers only the members that are marked as within it. On 16 measured thresholds of dissociative ionisation (of halomethanes, three hydrides and three carbonyls), ωB97M-V is off by a mean of 0.25 eV (2.1%), which passes the limit of 3% that was set beforehand, as do its trends."], "members": [{"member": "e⁻ + AlH2(nBu) → AlH(nBu)⁺ + H + 2 e⁻ (X = H)", "ωB97M-V": 9.49, "PBE0-D3(BJ)": 9.39, "r²SCAN-D4": 9.48, "B2GP-PLYP-D3(BJ)": 9.46, "CCSD(T)": 9.58}, {"member": "e⁻ + AlMe2(nBu) → AlMe(nBu)⁺ + CH3 + 2 e⁻ (X = Me)", "ωB97M-V": 9.14, "PBE0-D3(BJ)": 9.05, "r²SCAN-D4": 8.97, "B2GP-PLYP-D3(BJ)": 9.09, "CCSD(T)": 9.22}], "agreement": {"margin": 0.05, "all methods": {"on_each_member's_sign": {"agree": 2, "disagree": 0}, "on_each_pair's_order": {"agree": 1, "disagree": 0}}, "PBE0-D3(BJ) against ωB97M-V": {"on_each_member's_sign": {"agree": 2, "disagree": 0}, "on_each_pair's_order": {"agree": 1, "disagree": 0}, "mean_difference": -0.095, "mean_absolute_difference_as_percent_of_the_mean_size": 1.0, "mean_absolute_difference_in_changes_between_members_as_percent_of_their_mean_size": 2.9}, "r²SCAN-D4 against ωB97M-V": {"on_each_member's_sign": {"agree": 2, "disagree": 0}, "on_each_pair's_order": {"agree": 1, "disagree": 0}, "mean_difference": -0.09, "mean_absolute_difference_as_percent_of_the_mean_size": 1.0, "mean_absolute_difference_in_changes_between_members_as_percent_of_their_mean_size": 45.7}, "B2GP-PLYP-D3(BJ) against ωB97M-V": {"on_each_member's_sign": {"agree": 2, "disagree": 0}, "on_each_pair's_order": {"agree": 1, "disagree": 0}, "mean_difference": -0.04, "mean_absolute_difference_as_percent_of_the_mean_size": 0.4, "mean_absolute_difference_in_changes_between_members_as_percent_of_their_mean_size": 5.7}, "CCSD(T) against ωB97M-V": {"on_each_member's_sign": {"agree": 2, "disagree": 0}, "on_each_pair's_order": {"agree": 1, "disagree": 0}, "mean_difference": 0.085, "mean_absolute_difference_as_percent_of_the_mean_size": 0.9, "mean_absolute_difference_in_changes_between_members_as_percent_of_their_mean_size": 2.9}}}, {"quantity": "the threshold at 0 K of dissociative attachment, with the electron on what remains, in eV", "methods_and_checks": ["A threshold is the least energy that an electron has to bring for the parts at rest, with no barrier or resonance calculated, and a negative one means that the step gives out energy. Single points in PySCF, in a triple-zeta basis with diffuse functions (quadruple zeta for CCSD(T)), on ωB97X-D3(BJ) structures, with a shared spin–orbit shift and, unless the value is vertical, zero-point energy. A member may never have been made. Each ion has the lowest form that any start reached. Other isomers weren't searched for, and may lie lower. Thresholds of attachment aren't checked against measurements."], "members": [{"member": "e⁻ + AlH2(nBu) → AlH(nBu)⁻ + H (X = H)", "ωB97M-V": 2.67, "PBE0-D3(BJ)": 2.54, "r²SCAN-D4": 2.62, "B2GP-PLYP-D3(BJ)": 2.66, "CCSD(T)": 2.57}, {"member": "e⁻ + AlMe2(nBu) → AlMe(nBu)⁻ + CH3 (X = Me)", "ωB97M-V": 2.66, "PBE0-D3(BJ)": 2.56, "r²SCAN-D4": 2.47, "B2GP-PLYP-D3(BJ)": 2.58, "CCSD(T)": 2.49}], "agreement": {"margin": 0.05, "all methods": {"on_each_member's_sign": {"agree": 2, "disagree": 0}, "on_each_pair's_order": {"agree": 0, "disagree": 0, "too_close_to_tell": 1}}, "PBE0-D3(BJ) against ωB97M-V": {"on_each_member's_sign": {"agree": 2, "disagree": 0}, "on_each_pair's_order": {"agree": 0, "disagree": 0, "too_close_to_tell": 1}, "mean_difference": -0.115, "mean_absolute_difference_as_percent_of_the_mean_size": 4.3, "mean_absolute_difference_in_changes_between_members_as_percent_of_their_mean_size": null}, "r²SCAN-D4 against ωB97M-V": {"on_each_member's_sign": {"agree": 2, "disagree": 0}, "on_each_pair's_order": {"agree": 0, "disagree": 0, "too_close_to_tell": 1}, "mean_difference": -0.12, "mean_absolute_difference_as_percent_of_the_mean_size": 4.5, "mean_absolute_difference_in_changes_between_members_as_percent_of_their_mean_size": null}, "B2GP-PLYP-D3(BJ) against ωB97M-V": {"on_each_member's_sign": {"agree": 2, "disagree": 0}, "on_each_pair's_order": {"agree": 0, "disagree": 0, "too_close_to_tell": 1}, "mean_difference": -0.045, "mean_absolute_difference_as_percent_of_the_mean_size": 1.7, "mean_absolute_difference_in_changes_between_members_as_percent_of_their_mean_size": null}, "CCSD(T) against ωB97M-V": {"on_each_member's_sign": {"agree": 2, "disagree": 0}, "on_each_pair's_order": {"agree": 0, "disagree": 0, "too_close_to_tell": 1}, "mean_difference": -0.135, "mean_absolute_difference_as_percent_of_the_mean_size": 5.1, "mean_absolute_difference_in_changes_between_members_as_percent_of_their_mean_size": null}}}]}